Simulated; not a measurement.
{"formula": "V5Se4", "space_group": "C2/m", "property": "dilute substitutional solute", "of": {"solute": "Cu"}, "method": {"name": "r²SCAN supercell, relaxed in a fixed cell and corrected for its strain", "program": "dft", "known_error": "In pure non-magnetic metals, plain r²SCAN missed 22 measured heats of solution by 0.13 eV on average and up to 0.5, 32 changes of volume by 0.6 Å³ and up to 3.8, with transition metals' the worst, and 18 bindings with a vacancy by 0.07 eV and up to 0.2, and all three heats at saturation were 0.3 to 0.7 eV too high; no compound was checked; no magnet was checked in this functional."}, "notes": ["One atom of Cu took the place of one of V or Se in an antiferromagnetic supercell of 54 atoms that repeats every 9.8 Å, and the atoms were relaxed in the fixed cell. Each of five unlike sites was calculated.", "An element's sites are numbered in the order in which the structure lists them.", "The remaining notes are on the crystal's structure and ground state.", "r²SCAN can give a metal moments that are too large, or that the real one lacks, and can choose the wrong order.", "r²SCAN's large moments on V made several metals' volumes over 5% too large in our tests."], "caution": "Some of these results are doubtful; see the notes after them.", "values": {"replaces": "V", "site": ["V", "4i", 0.3078, 0, 0.6912], "heat_of_solution_from_its_element_eV": 1.08, "chemical_potential_of_the_replaced_atom_for_that_heat_from_its_element_eV": 0.0, "heat_of_solution_at_saturation_eV": 1.08, "change_of_volume_Å3_per_solute_atom": -0.7}, "structure": {"cell": {"a": 12.832, "b": 3.817, "c": 9.035, "beta": 131.63}, "sites": [["V", "2a", 0, 0, 0], ["V", "4i", 0.3078, 0, 0.6912], ["V", "4i", 0.4053, 0, 0.0727], ["Se", "4i", 0.0652, 0, 0.339], ["Se", "4i", 0.2628, 0, 0.1903]], "relaxed_in": "r²SCAN", "starting_structure": "a calculated one from the Materials Project"}, "ground_state": {"method": "r²SCAN", "program": "dft", "energy_above_hull_meV_per_atom": 63, "magnetic_order": "antiferromagnetic"}, "notes_on_the_results": {"notes": ["Its heat of solution on V2 is 1.08 eV, counted from fcc Cu (space group Fm-3m). By these energies the host lies above a mixture of other phases, and so can't grow in equilibrium. The conditions that those would set stand in for its growth, with a chemical potential, counted from the element at 0 K, of 0.00 eV for V. The heat would be 1.14 eV on V1, 1.20 eV on V3, 1.80 eV on Se1 and 1.90 eV on Se2. None of the compounds of Cu that were calculated would form first in that growth, so the heat at saturation is the same. The higher the heat at saturation, the less dissolves. The host lies 63 meV per atom above its competing phases of other formulas, and is taken as level with them for the chemical potentials, which is a convention: setting them by the host and some of those phases could move a heat by many times that much.", "With the Cu on V2, relaxing moves the nearest atoms: 5 Se by between 0.05 Å inwards and 0.06 Å outwards; 4 V by 0.01 Å inwards on average. The Cu ends 0.11 Å off the site, and as nearest neighbours has 5 Se at 2.64 to 2.68 Å and 4 V at 2.71 to 2.76 Å. By the cell's stress and the host's bulk modulus, each atom of Cu would shrink the crystal by 0.7 Å³, or 4% of a mean atom's volume. The Cu itself has next to no moment. The cell has a net moment of 3.49 μB.", "On V1 the Cu would change the volume by −0.7 Å³, and has 8 V at 2.61 to 2.82 Å and 4 Se at 2.61 to 2.66 Å. On V3 it would change the volume by −0.3 Å³, and has 5 Se at 2.47 to 2.73 Å and 4 V at 2.66 to 2.90 Å. On Se1 it would change the volume by −3.9 Å³, and has 6 V at 2.57 to 2.71 Å. On Se2 it would change the volume by −5.3 Å³, and has 6 V at 2.57 to 2.69 Å.", "No site between the atoms was calculated. Each cell was relaxed again after the Cu had been pushed 0.3 Å off its place, so that no symmetry could hold it. That gained no more than 0.02 eV. A lower form may still have been missed. Zero-point motion and the entropy of vibrations are left out.", "Only the neutral solute was calculated. The host's bands only touch or overlap slightly, so the real crystal may have a gap, and a charged solute may then cost less.", "The remaining notes are on the crystal's structure and ground state.", "The crystal's relaxation began in space group I4/m with 9 atoms in the primitive cell, and didn't keep that symmetry.", "The ground state's bands, in r²SCAN, touch or overlap only slightly, and that functional can close a real gap."]}, "run_times": {"this_property": ["Choice of a supercell: 3 s on 16 vCPUs (AMD EPYC).", "r²SCAN single point (18 atoms, 450 k-points, spin-polarised): 79 s on 16 vCPUs (AMD EPYC).", "r²SCAN single point, 17 runs (spin-polarised): from 50 s (54 atoms, 18 k-points) to 11 min (54 atoms, 150 k-points) on 16 vCPUs (AMD EPYC), summing to 64 min.", "r²SCAN relaxation in a fixed cell, 15 runs (54 atoms, 18 k-points, spin-polarised): from 73 s (4 steps) to 3.6 min (7 steps) on 16 vCPUs (AMD EPYC), summing to 37 min.", "Together these used 27 vCPU-hours.", "Its runs, timed or not, include those on the perfect crystal, but not any shared ones behind its elements' energies and its competing phases."]}}